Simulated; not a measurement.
{"formula": "Pb2NbO2(SeO3)2Cl", "space_group": "P2_1", "property": "point defect", "of": {"defect": "Cl on O's site", "site": ["O", "2a", 0.3289, 0.505, 0.7648]}, "method": {"name": "r²SCAN supercell at one k-point, searched from several starting structures in PBEsol, relaxed in VASP, given its energies by single points in our DFT code, corrected for its size, and set against HSE06's band edges", "program": "VASP 6.6.1 for the supercells' structures, with our DFT code for their energies, our DFT code for the band edges and the permittivity, and pydefect 0.10.1 for the correction", "known_error": "This sort of defect wasn't checked systematically, but donors' levels deeper than 0.1 eV were 0.4 eV from measured ones on average, and anion vacancies' 0.6 eV; formation energies were 0.5 eV off for Schottky and Frenkel pairs, nearly all in halides, and a like calculation of neutral oxygen vacancies was 0.8 eV off. All those tests but the oxygen vacancies' had VASP's energies for the supercells, and not our DFT code's. The cells weren't relaxed again in our DFT code, which would usually change the energies only slightly."}, "notes": ["Only the nearest neighbours are listed, so longer bonds may be left out. In such a compound of Nb and Pb, HSE06's gap may be too wide as well as too narrow, and the levels' depths err with it. The edges' error also passes into the formation energies of charged states, and of those with a shallow or localised carrier.", "The remaining notes are on the crystal's structure and ground state.", "The gap in r²SCAN is typically 20 to 30% too narrow, by our tests."], "caution": "Some of these results are doubtful; see the notes after them.", "values": {"host_band_gap_eV": 3.59, "stable_charges": [1, -1], "transition_levels": [{"charges": "+1/-1", "above_valence_band_eV": 2.68, "below_conduction_band_eV": 0.91}], "formation_energy_with_fermi_level_at_valence_band_top_eV": {"+1": -0.98, "-1": 4.38}, "formation_energy_with_fermi_level_in_mid_gap_eV": 0.82, "growth_for_these_energies": {"favours_the_defect": "most", "chemical_potentials_from_elements_at_0_K_eV": {"Cl": -1.2, "O": -1.25}, "in_equilibrium_with": ["Cl₂ gas at 1000 K and 1 bar", "elemental Se", "solid Nb₂O₅ from the Materials Project", "solid Pb₃(SeO₃)₂Cl₂ (structure by analogy)"]}, "opposite_growth": {"chemical_potentials_from_elements_at_0_K_eV": {"Cl": -1.26, "O": -1.1}, "in_equilibrium_with": ["O₂ gas at 1000 K and 1 bar", "solid Pb₂Nb₂O₃(SeO₃)₄ from the Materials Project", "solid PbNb₂O₆ from the Materials Project", "solid PbSeO₃ from the Materials Project"], "adds_to_formation_energy_eV": 0.21}}, "structure": {"cell": {"a": 8.656, "b": 5.429, "c": 10.803, "beta": 112.31}, "sites": [["Pb", "2a", 0.1837, 0, 0.202], ["Pb", "2a", 0.3122, 0.4523, 0.5213], ["Nb", "2a", 0.342, 0.4465, 0.9302], ["Se", "2a", 0.1142, 0.9479, 0.7932], ["Se", "2a", 0.483, 0.4443, 0.2715], ["Cl", "2a", 0.1421, 0.9306, 0.4523], ["O", "2a", 0.0918, 0.3998, 0.2654], ["O", "2a", 0.1262, 0.2184, 0.8807], ["O", "2a", 0.1759, 0.7344, 0.923], ["O", "2a", 0.3185, 0.3815, 0.1267], ["O", "2a", 0.3289, 0.505, 0.7648], ["O", "2a", 0.421, 0.6967, 0.3339], ["O", "2a", 0.4383, 0.2198, 0.3672], ["O", "2a", 0.4695, 0.1415, 0.9637]], "relaxed_in": "r²SCAN", "starting_structure": "a measured one from the Crystallography Open Database"}, "ground_state": {"method": "r²SCAN", "program": "our DFT code", "energy_above_hull_meV_per_atom": 0, "magnetic_order": "none"}, "notes_on_the_results": {"notes": ["Charges from +1 to −1 were calculated, in a supercell of 56 atoms whose images lie 10.2 Å apart. There, at one mean-value k-point, away from Γ, VASP relaxed twelve defect structures with PBEsol, and then, with r²SCAN, the best at each charge that the defect held. A relaxation stops, often at its first step in the second functional, once it is predicted to gain under 4 meV more in the first or 8 meV in the second, and that gain is counted. One that runs out of steps may have up to 50 meV left. The size correction (after Kumagai and Oba) uses a static permittivity of 13 to 29 by axis. Of three sites it is on the one that is lowest at a charge of +1, by 0.46 and 0.82 eV in PBEsol. Its other charges were started only there, and on another site its levels may differ. Of the eight sites that O has, only three were calculated.", "Aligned by the mean electrostatic potential, HSE06's valence-band top lies 0.47 eV below r²SCAN's, and its conduction-band bottom 0.40 eV above r²SCAN's, whose gap is 2.73 eV with the supercell's settings. These values leave out spin–orbit coupling, which hardly changes the ground state's gap. Unless it is said below, a deep level stays put while those edges move, so its depth changes by that edge's shift.", "The formation energies and levels are from single points in our DFT code with r²SCAN, at the same k-point, on the structures that VASP relaxed: the perfect cell's and the defect's at charges of +1, 0 and −1, and also as the trapped electron distorts it. The elements' energies are our DFT code's too, as the chemical potentials are. The structures, the spins, the orbitals that decide which states count and the relaxation that follows a capture are VASP's. So are r²SCAN's own gap and band edges above.", "The level (+1/−1) takes more than one electron at once (negative U), and there the charge 0 lies 0.38 eV higher with its electron self-trapped (and its self-interaction taken out).", "At a charge of +1, it has 1 Nb at 2.39 Å and 1 Pb at 2.84 Å, where O had 1 Nb at 1.78 Å and 1 Pb at 2.59 Å, and lies 0.5 Å off the site. At a charge of −1, it has 1 Nb at 2.63 Å, 1 Pb at 2.91 Å, 4 O at 3.00 to 3.12 Å and 2 Se at 3.15 to 3.20 Å, where O had 1 Nb at 1.78 Å, 1 Pb at 2.59 Å, 4 O at 2.82 to 2.96 Å and 2 Se at 3.00 to 3.12 Å, and one O atom has moved 1.1 Å off its site.", "The following capture's numbers are only for information, and aren't settled, since one of its two states is never stable. At a charge of 0 the defect can capture a hole from the valence-band top, which frees 3.06 eV. The atoms then move, by 2.6 amu^½ Å in mass-weighted distance, and give 0.72 eV to phonons, so the emission peaks at 2.33 eV. Of that relaxation, 0.35 eV is the correction for the cell's size, mostly for the ions' polarisation beyond it. The motion and its forces are only those within the cell. By the forces that set off that motion, the phonons' mean energy is 75 meV, and so the Huang–Rhys factor is 9.6. That makes the band 0.55 eV wide at half its height in the cold, and 0.58 eV at 300 K. The two states' parabolas cross 1.9 eV up, which is the classical barrier to capture without light. Any error in HSE06's gap passes into these energies. This capture is at the level (+1/0), 3.06 eV above the valence-band top and 0.54 eV below the conduction-band bottom. That isn't among the levels above, since the state at a charge of 0 misses being stable by 0.38 eV where it comes nearest. In that state the electron traps itself. 62% of its orbital is on one Nb, with 17% in all on two more Nb nearby. The first Nb's 5 bonds to O, of 1.86 to 2.16 Å, change by between −0.02 and +0.12 Å, and its bond to Cl, of 2.39 Å, lengthens by 0.07 Å.", "At a charge of −1 the extra electrons spread widely from each of the search's usual starting structures that settled in PBEsol, whose conduction band lies too low. So three distorted starting structures were relaxed again at a k-point where that band lies 0.33 eV higher. The lowest structure that kept those electrons localised was relaxed in r²SCAN at the usual k-point, and kept them there too.", "With the Fermi level at the valence-band top, the formation energy is 2.07 eV at a charge of 0. By these runs that charge is never stable.", "Cl₂ and O₂ are taken as no richer than at 1000 K and 1 bar, and all else is at 0 K. With the Fermi level less than 0.98 eV above the valence-band top its energy is below zero, so it would form until it had pushed the Fermi level back. The supercell's shape and volume were held, and the strain around this Cl reaches its images, so the formation energies may be too high or too low."]}, "run_times": {"this_property": ["Our DFT code, r²SCAN single point (28 atoms, 24 k-points): 23 s on 4 vCPUs (AMD EPYC).", "Our DFT code, r²SCAN single point (28 atoms, 96 k-points): 22 s on 16 vCPUs (AMD EPYC).", "Our DFT code, HSE06 single point with band energies (28 atoms, 30 k-points, bands at 2 k-points): 3.6 min on 32 vCPUs (Intel Xeon).", "Our DFT code, r²SCAN single point with band energies (28 atoms, 50 k-points, bands at 4 k-points): 15 s on 16 vCPUs (AMD EPYC).", "Our DFT code, r²SCAN DFPT Γ-point phonons, permittivity and Born charges with their ground state (28 atoms, 36 k-points, further k-points of its own for the field's response): 2.9 min on 16 vCPUs (AMD EPYC).", "pydefect, finite-size charge corrections, 16 runs: 2 to 4 s each on 4 vCPUs (AMD EPYC), summing to 40 s.", "Our DFT code, r²SCAN single point, 5 runs (56 atoms, 1 k-point): from 21 s (charged cell) to 47 s (spin-polarised) on 4 vCPUs (Intel Xeon), summing to 2.4 min.", "Our DFT code, r²SCAN single point with band energies (28 atoms, 50 k-points, bands at 12 k-points): 2.6 min on 4 vCPUs (Intel Xeon).", "Its runs, timed or not, include those on the perfect crystal, and any on an element, but not those behind its hull of competing phases."]}}